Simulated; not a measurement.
{"formula": "LaRhO3", "space_group": "Pnma", "property": "refractive index and optical absorption", "method": {"name": "r²SCAN by independent particles, moved to HSE06's gap, without excitons, local fields, phonons or spin–orbit coupling", "program": "dft", "known_error": "In our test on pyrite, in which so large a shift was set by d levels, this method put the edge of absorption over 1 eV too high."}, "notes": ["The onsets share the error of HSE06's gap. In our tests on 13 compounds of Ru, Rh or Os without moments, to which it gave under 2.3 eV, HSE06's gap was always wider than the measured one, by 0.35 eV on average."], "caution": "Some of these results are doubtful; see the notes after them.", "values": {"refractive_index_at_long_wavelengths": 2.73, "electronic_permittivity": 7.44, "refractive_index_at_589_nm": 3.13, "refractive_index_at_589_nm_by_polarisation": {"along a": 3.2, "along b": 3.07, "along c": 3.12}, "birefringence_at_long_wavelengths": 0.067, "birefringence_at_589_nm": 0.126, "abbe_number": null, "onset_of_direct_absorption_at_1_per_μm_eV": 2.34, "onset_above_band_gap_eV": 0.2, "onset_of_direct_absorption_at_10_per_μm_eV": 2.61, "direct_absorption_at_589_nm_per_μm": 0, "efficiency_of_an_ideal_solar_cell_0.5_μm_thick_by_direct_absorption_percent": 14.8}, "structure": {"cell": {"a": 5.75, "b": 7.904, "c": 5.517}, "sites": [["La", "4c", 0.0616, 0.25, 0.4843], ["Rh", "4a", 0, 0, 0], ["O", "4c", 0.476, 0.25, 0.5967], ["O", "8d", 0.2005, 0.5494, 0.6953]], "relaxed_in": "r²SCAN", "starting_structure": "a measured one from the Crystallography Open Database"}, "ground_state": {"method": "r²SCAN", "program": "dft", "energy_above_hull_meV_per_atom": 0, "magnetic_order": "none"}, "notes_on_the_results": {"notes": ["The shift to HSE06's gap, of 1.29 eV, is probably set by d or f levels. It would then be false for the other transitions, and this spectrum far from the real one.", "Every transition is moved up by 1.29 eV, which makes the least direct gap 2.13 eV, as in HSE06. That is also its band gap.", "The transition across r²SCAN's least direct gap, at Γ, is forbidden or nearly so: its Kane energy 2|p|²/m is under 0.01 eV. No transition at that point up to 3.0 eV higher has a mean Kane energy of 1 eV.", "Some polarisation reaches 1 per μm at 2.29 eV, and at 2.38 eV all of them do, a spread of 0.09 eV. By axis, it is first reached at 2.29 eV along a, 2.38 eV along b and 2.36 eV along c.", "Up to 9 eV, the mean ε₂, smoothed, has peaks of 12 at 3.2 eV and 5.8 at 6.7 eV.", "The mean index rises by 0.5743 from 656 to 486 nm, for an Abbe number of 3.7, which doesn't count, since the crystal absorbs at or near those wavelengths.", "Sunlight (AM1.5G) offers 11.8 mA/cm² above the band gap of 2.13 eV, of which a film 500 nm thick on a mirror, with no reflection at its front, absorbs 8.8. With only the radiative loss of a perfect absorber with that gap, a film's efficiency would be 14.8%. That is as uncertain as the absorption near the edge.", "The shift exceeds the gap that it corrects, so the strength of the absorption near the edge is uncertain. r²SCAN misplaces the f levels of La, so the transitions from or to them are unreliable.", "The remaining notes are on the crystal's structure and ground state.", "Learned potentials relaxed some other structures of this formula and put them higher, and DFT didn't calculate them, so one may still be lower.", "In our tests on compounds of Rh, Ir, Pd, Pt or Au with oxygen or a halogen, so narrow a gap in r²SCAN was typically 45 to 65% narrower than HSE06's, which may itself be too wide."]}, "run_times": {"this_property": ["HSE06 single point with band energies (20 atoms, 64 k-points, bands at 1 k-point): 3.4 min on 16 vCPUs (AMD EPYC).", "r²SCAN single point with independent-particle optics, 2 runs (20 atoms, 144 k-points): 25 s (1 k-point for the optics, 94 empty bands) and 10 min (125 empty bands) on 4 vCPUs (AMD EPYC).", "Together these used 95 vCPU-minutes."]}}